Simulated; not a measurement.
{"formula": "CuCrO2", "space_group": "R-3m", "property": "the elastic constants, and the bulk, shear and Young's moduli, in a hybrid", "method": {"name": "small strains in a hybrid, starting from the crystal as relaxed in PBE0", "program": "dft", "run_in": "PBE0", "as_run": ["The DFT code strained the relaxed crystal in PBE0. Its stresses aren't corrected for its coarse k-mesh, since r²SCAN may not hold this insulator's state."], "by_quantity": ["bulk modulus: PBE0, Hill's mean"], "in_general": "The crystal is strained slightly along each independent direction, in the hybrid that relaxed it and its own magnetic order. Each cell's atoms are relaxed on a coarse k-mesh, and r²SCAN's change of stress on a fine one corrects for that, except in a magnetic or correlated insulator, or where a strain nearly closes r²SCAN's gap. The moduli are Hill's means at 0 K. The DFT code relaxes the crystal and each strained cell's atoms, and gives the stresses. Our own scripts combine them and fit the constants."}, "notes": ["The DFT code strained the relaxed crystal in PBE0. Its stresses aren't corrected for its coarse k-mesh, since r²SCAN may not hold this insulator's state."], "caution": "Some of these results are doubtful; see the notes after them.", "values": {"bulk_modulus_in_GPa": 173, "shear_modulus_in_GPa": 61, "Young's_modulus_in_GPa": 164}, "structure": {"cell": {"a": 2.979, "c": 17.052}, "sites": [["Cu", "3a", 0, 0, 0], ["Cr", "3b", 0, 0, 0.5], ["O", "6c", 0, 0, 0.1082]], "relaxed_in": "PBE0", "starting_structure": "a measured one from the Crystallography Open Database"}, "notes_on_the_results": {"notes": ["Elastic constants in GPa (atoms relaxed under strains of about 1%, x along a and y in the plane of a and b, averaged over magnetic domains): C₁₁ = 254, C₁₂ = 79.7, C₁₃ = 126, C₃₃ = 486, C₄₄ = 28.6, C₁₄ = −3.1.", "A polycrystal, by Hill's mean: bulk modulus 173 GPa, shear modulus 61.1 GPa, Young's modulus 164 GPa, Poisson's ratio 0.34. The crystal is so anisotropic that the mean is only a rough guide, since Reuss's and Voigt's bounds put the shear modulus between 49.2 and 73.0 GPa."]}, "run_times": {"this_calculation": ["PBE0 relaxation in a fixed cell for the elastic constants, 9 runs (16 atoms, 36 k-points, spin-polarised): from 4.2 min (5 steps) to 18 min (7 steps) on 16 vCPUs, summing to 81 min."]}}